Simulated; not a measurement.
{"molecule": "IrCl(OH)", "what": "How chloro(hydroxo)iridium ionises, takes up an electron and breaks into ions, in the gas", "formula": "HClIrO", "ligands": {"OH": "hydroxo"}, "about": "Each species is calculated as one molecule in vacuum, in its lowest form found. Molecules are chosen to fill series, and some have never been made.", "series": ["The ions of MCl(OH), in the gas", "The ions of Ir(OH)X, in the gas", "The ions of IrClX, in the gas", "The ions of IrClₙ(OH), in the gas", "The ions of IrCl₂₋ₙ(OH)ₙ, in the gas", "Ions by the loss of Cl from MCl(OH), in the gas", "Ions by the loss of X from Ir(OH)X, in the gas", "Ions by the loss of Cl from IrClX, in the gas", "Ions by the loss of Cl from IrClₙ(OH), in the gas", "Ions by the loss of OH from MCl(OH), in the gas", "Ions by the loss of OH from Ir(OH)X, in the gas", "Ions by the loss of X from IrClX, in the gas", "Ions by the loss of OH from IrClₙ(OH), in the gas"], "method": {"program": "PySCF 2.15.1, with density fitting. Our own code converges most of its orbitals, by direct minimisation, moves the atoms, and does some of its sums in a faster order.", "structures": "Relaxed in ωB97X-D3(BJ) and def2-TZVP (def2-SVP on C and H past 12 atoms), with core potentials beyond Kr, and with diffuse s and p functions for an anion. Differences of its forces gave the harmonic vibrations. Hirshfeld's charges and spins rest on spherical, spin-restricted Hartree–Fock atoms in their ground configurations, with fractional fillings.", "search": "A neutral's shapes, conformers and spins were searched with the learned potential OrbMol-v2, and then with DFT. Each ion was relaxed in its likely spins, first in def2-SVP, from the neutral's structure, from forms that the potential proposed and, with up to 8 atoms, from stretched and bent ones. It's the lowest form that any start reached, even if its bonds changed. Other isomers weren't searched for, and may lie lower.", "energies": "Differences of single points on those structures, with all electrons and scalar relativity (X2C), in x2c-TZVPPall with diffuse s, p and d functions (on H, x2c-TZVPall with a diffuse s). Each electronic state is the lowest found in ωB97X-D3(BJ), and the other methods start from it. Open shells are unrestricted, and so is a singlet where that was found to lower it. The main method is ωB97M-V, whose VV10 term is added after convergence, and B2GP-PLYP is a double hybrid. Each species has the spin that is lowest in ωB97M-V, unless all three other functionals put another lower. PBE0, and r²SCAN more so, tend to spread a hole or an extra electron too widely, which makes such ions too stable. An anion counts only if it holds its electron, in ωB97M-V and at its own structure, since the energy of one that doesn't depends on the basis.", "CCSD(T)": "On BHandHLYP's determinant of the same state, in x2c-QZVPPall with diffuse s to f functions (on H, x2c-TZVPPall with diffuse s and p). The empty orbitals are cut to the natural ones with fillings over about 10⁻⁴, and MP2 adds the rest. The valence is correlated, with the outer core of groups 1 to 12 and the filled d shell of groups 13 and 14. It isn't extrapolated to a complete basis.", "shared_terms": "Every method's value includes the same spin–orbit shift, from two-component X2C with Boettger's screening, in a split-valence basis, with 30% exact and 70% non-collinear Slater exchange, whose spin part is scaled where a transition metal's spin would otherwise change. In tests that scaling itself lowered a state by up to 0.14 eV (2% of an ionisation energy), and which states had it isn't recorded. The shift can also miss much of a degenerate level's lowering, which matters most in small radicals of heavy metals. Adiabatic values and thresholds are for 0 K, with the same unscaled zero-point energies. Vertical ones have none. An affinity is positive where the anion lies below the neutral.", "neutrals_whose_search_was_refined_in_PBE0-D3(BJ)_in_dft": ["IrCl", "OH"]}, "checks_against_measurements": ["On 24 measured vertical ionisation energies of transition metals' compounds (d⁰ and d¹⁰ halides and oxides, metallocenes and two carbonyls), ωB97M-V is off by a mean of 0.22 eV (2.3%), which passes the limit of 5% that was set beforehand, as do its trends. It had no case like this one, so this counts as unchecked.", "On 23 measured adiabatic ionisation energies of transition metals' compounds (small oxides, carbonyls, Cp compounds and three monofluorides), ωB97M-V is off by a mean of 0.22 eV (2.9%), which passes the limit of 5% that was set beforehand, as do its trends. It had no case like this one, so this counts as unchecked.", "On 36 measured adiabatic electron affinities of transition metals' compounds (mostly oxides and carbonyls, with only two halides), ωB97M-V is off by a mean of 0.20 eV (9.8%), which passes the limit of 12% that was set beforehand, as do its trends. It had no case like this one, so this counts as unchecked.", "On 14 measured vertical detachment energies (two thirds of them of metal halides' closed-shell anions), ωB97M-V is off by a mean of 0.13 eV (2.7%), but that is too few to judge. It gave no value for 1 more. Its mean signed error is -2.0%, and its largest is 0.22 eV. Its differences between related molecules are 17% off, and 5 of the 5 that are clearly not zero have the right sign. The other methods' mean errors are PBE0-D3(BJ) 11.1% on 14, r²SCAN-D4 15.0% on 14, B2GP-PLYP-D3(BJ) 5.4% on 14, CCSD(T) 1.2% on 14.", "On 16 measured thresholds of dissociative ionisation (of halomethanes, three hydrides and three carbonyls), ωB97M-V is off by a mean of 0.25 eV (2.1%), which passes the limit of 3% that was set beforehand, as do its trends. It had no case like this one, so this counts as unchecked.", "Vertical affinities and the other thresholds have no check of their own."], "check_of_the_search": "120 of these molecules, of up to 25 atoms, were drawn at random and calculated again from other starts, with twice the search. Of 63 main-group ones, 59 kept their ionisation energies and adiabatic affinity within 0.05 eV (about 0.5% of an ionisation energy), and in 1 a value changed by over 0.2 eV or only one search found the ion. Of 57 with a transition metal, 54 kept their ionisation energies and adiabatic affinity within 0.05 eV (about 0.5% of an ionisation energy), and in none a value changed by over 0.2 eV or only one search found the ion.", "check_in_a_second_code": "Psi4 1.11 repeated ωB97M-V's single points for 56 small molecules drawn at random, from its own first guess and with no search for the electronic state. Of 99 adiabatic ionisation energies and affinities, 88 agree within 0.02 eV (about 0.2% of an ionisation energy, or 1% of an affinity), and 9 differ by over 0.1 eV. In 8 of those Psi4's total energies are the higher, as they would be if it stopped in a higher state. The median difference is 0.3 meV. ", "doubts": ["Some of these results are doubtful; see the notes after them."], "ionisation": {"vertical_ionisation_energy": {"eV": {"ωB97M-V": 9.74, "PBE0-D3(BJ)": 9.48, "r²SCAN-D4": 9.43, "B2GP-PLYP-D3(BJ)": 9.6, "CCSD(T)": 9.68}, "agreement": "They agree on its sign, and span 0.31 eV (3% of ωB97M-V's).", "of_which_eV": {"spin–orbit": -0.03}}, "adiabatic_ionisation_energy": {"eV": {"ωB97M-V": 9.5, "PBE0-D3(BJ)": 9.36, "r²SCAN-D4": 9.18, "B2GP-PLYP-D3(BJ)": 9.36, "CCSD(T)": 9.38}, "agreement": "They agree on its sign, and span 0.32 eV (3% of ωB97M-V's).", "of_which_eV": {"zero-point": 0.02, "spin–orbit": -0.19}}, "the_ion's_relaxation_from_the_neutral's_structure_in_ωB97M-V_eV": -0.1, "the_orbital_that_is_emptied_in_ωB97M-V": {"percent_on": {"Ir 5d": 51, "Ir 6s": 44}, "rms_radius_Å": 1.4, "without_that_electron_it_is_a": "quintet"}}, "attachment": {"vertical_electron_affinity": {"eV": {"ωB97M-V": 2.21, "PBE0-D3(BJ)": 2.2, "r²SCAN-D4": 2.13, "B2GP-PLYP-D3(BJ)": 2.34, "CCSD(T)": 2.38}, "agreement": "They agree on its sign, and span 0.25 eV (11% of ωB97M-V's).", "of_which_eV": {"spin–orbit": -0.21}}, "adiabatic_electron_affinity": {"eV": {"ωB97M-V": 2.46, "PBE0-D3(BJ)": 2.4, "r²SCAN-D4": 2.36, "B2GP-PLYP-D3(BJ)": 2.53, "CCSD(T)": 2.58}, "agreement": "They agree on its sign, and span 0.22 eV (9% of ωB97M-V's).", "of_which_eV": {"zero-point": 0.01, "spin–orbit": -0.11}}, "anion's_vertical_detachment_energy": {"eV": {"ωB97M-V": 2.6, "PBE0-D3(BJ)": 2.56, "r²SCAN-D4": 2.49, "B2GP-PLYP-D3(BJ)": 2.68, "CCSD(T)": 2.69}, "agreement": "They agree on its sign, and span 0.20 eV (8% of ωB97M-V's).", "of_which_eV": {"spin–orbit": -0.13}}, "the_ion's_relaxation_from_the_neutral's_structure_in_ωB97M-V_eV": -0.14, "the_extra_electron's_orbital_in_the_relaxed_anion_in_ωB97M-V": {"percent_on": {"Ir 5d": 96}, "rms_radius_Å": 1.1, "without_that_electron_it_is_a": "quartet"}}, "breaking": {"a_threshold_is": "The least energy that an electron has to bring, for two parts at rest in their lowest forms. An ion can appear later than that, since no barrier or rate of breaking is calculated, and attachment happens only at the molecule's resonances, which aren't calculated either. A negative threshold means that the step gives out energy. To break a bond into neutrals or an ion pair, an electron usually has to excite the molecule first, which can take several eV more than the energy given. Only the breaks that are listed were calculated, and another, such as one within a ligand or the loss of H2 or HX, may need less.", "breaks": [{"parts": [{"species": "Ir(OH)", "name": "hydroxoiridium", "spins": {"Ir(OH)": "triplet", "Ir(OH)⁺": "quartet", "Ir(OH)⁻": "quartet"}, "in_ωB97M-V_eV": {"adiabatic ionisation energy": 8.7, "adiabatic electron affinity": 1.16}}, {"species": "Cl", "name": "chlorine atom", "spins": {"Cl": "doublet", "Cl⁺": "triplet", "Cl⁻": "singlet"}, "in_ωB97M-V_eV": {"adiabatic ionisation energy": 12.99, "adiabatic electron affinity": 3.59}}], "thresholds": [{"bond dissociation energy at 0 K": "IrCl(OH) → Ir(OH) + Cl", "eV": {"ωB97M-V": 4.02, "PBE0-D3(BJ)": 4.07, "r²SCAN-D4": 4.2, "B2GP-PLYP-D3(BJ)": 3.95, "CCSD(T)": 3.97}, "agreement": "They agree on its sign, and span 0.25 eV (6% of ωB97M-V's).", "of_which_eV": {"zero-point": -0.03, "spin–orbit": -0.2}}, {"dissociative ionisation": "e⁻ + IrCl(OH) → Ir(OH)⁺ + Cl + 2 e⁻", "eV": {"ωB97M-V": 12.73, "PBE0-D3(BJ)": 12.71, "r²SCAN-D4": 12.93, "B2GP-PLYP-D3(BJ)": 12.68, "CCSD(T)": 12.73}, "agreement": "They agree on its sign, and span 0.25 eV (2% of ωB97M-V's).", "of_which_eV": {"zero-point": -0.03, "spin–orbit": -0.12}, "dissociation_energy_of_IrCl(OH)⁺_into_these_in_ωB97M-V_eV": 3.23}, {"dissociative ionisation": "e⁻ + IrCl(OH) → Ir(OH) + Cl⁺ + 2 e⁻", "eV": {"ωB97M-V": 17.01, "PBE0-D3(BJ)": 17.05, "r²SCAN-D4": 17.23, "B2GP-PLYP-D3(BJ)": 16.84, "CCSD(T)": 16.87}, "agreement": "They agree on its sign, and span 0.39 eV (2% of ωB97M-V's).", "of_which_eV": {"zero-point": -0.03, "spin–orbit": -0.17}, "dissociation_energy_of_IrCl(OH)⁺_into_these_in_ωB97M-V_eV": 7.51}, {"dissociative attachment": "e⁻ + IrCl(OH) → Ir(OH)⁻ + Cl", "eV": {"ωB97M-V": 2.86, "PBE0-D3(BJ)": 2.84, "r²SCAN-D4": 2.89, "B2GP-PLYP-D3(BJ)": 2.71, "CCSD(T)": 2.59}, "agreement": "They agree on its sign, and span 0.30 eV (10% of ωB97M-V's).", "of_which_eV": {"zero-point": -0.06, "spin–orbit": -0.02}, "dissociation_energy_of_IrCl(OH)⁻_into_these_in_ωB97M-V_eV": 5.32}, {"dissociative attachment": "e⁻ + IrCl(OH) → Ir(OH) + Cl⁻", "eV": {"ωB97M-V": 0.44, "PBE0-D3(BJ)": 0.55, "r²SCAN-D4": 0.63, "B2GP-PLYP-D3(BJ)": 0.45, "CCSD(T)": 0.44}, "agreement": "They agree on its sign, and span 0.19 eV (43% of ωB97M-V's).", "of_which_eV": {"zero-point": -0.03, "spin–orbit": -0.16}, "dissociation_energy_of_IrCl(OH)⁻_into_these_in_ωB97M-V_eV": 2.89}, {"ion pair": "e⁻ + IrCl(OH) → Ir(OH)⁺ + Cl⁻ + e⁻", "eV": {"ωB97M-V": 9.14, "PBE0-D3(BJ)": 9.19, "r²SCAN-D4": 9.35, "B2GP-PLYP-D3(BJ)": 9.17, "CCSD(T)": 9.21}, "agreement": "They agree on its sign, and span 0.21 eV (2% of ωB97M-V's).", "of_which_eV": {"zero-point": -0.03, "spin–orbit": -0.08}}]}, {"parts": [{"species": "IrCl", "name": "iridium monochloride", "spins": {"IrCl": "triplet", "IrCl⁺": "quartet", "IrCl⁻": "quartet"}, "in_ωB97M-V_eV": {"adiabatic ionisation energy": 9.02, "adiabatic electron affinity": 1.75}}, {"species": "OH", "name": "hydroxyl radical", "spins": {"OH": "doublet", "OH⁺": "triplet", "OH⁻": "singlet"}, "in_ωB97M-V_eV": {"adiabatic ionisation energy": 12.98, "adiabatic electron affinity": 1.7}}], "thresholds": [{"bond dissociation energy at 0 K": "IrCl(OH) → IrCl + OH", "eV": {"ωB97M-V": 3.77, "PBE0-D3(BJ)": 3.8, "r²SCAN-D4": 3.98, "B2GP-PLYP-D3(BJ)": 3.8, "CCSD(T)": 3.87}, "agreement": "They agree on its sign, and span 0.21 eV (6% of ωB97M-V's).", "of_which_eV": {"zero-point": -0.11, "spin–orbit": -0.2}}, {"dissociative ionisation": "e⁻ + IrCl(OH) → IrCl⁺ + OH + 2 e⁻", "eV": {"ωB97M-V": 12.8, "PBE0-D3(BJ)": 12.77, "r²SCAN-D4": 13.03, "B2GP-PLYP-D3(BJ)": 12.89, "CCSD(T)": 12.89}, "agreement": "They agree on its sign, and span 0.26 eV (2% of ωB97M-V's).", "of_which_eV": {"zero-point": -0.11, "spin–orbit": -0.22}, "dissociation_energy_of_IrCl(OH)⁺_into_these_in_ωB97M-V_eV": 3.3}, {"dissociative ionisation": "e⁻ + IrCl(OH) → IrCl + OH⁺ + 2 e⁻", "eV": {"ωB97M-V": 16.75, "PBE0-D3(BJ)": 16.76, "r²SCAN-D4": 16.98, "B2GP-PLYP-D3(BJ)": 16.73, "CCSD(T)": 16.79}, "agreement": "They agree on its sign, and span 0.25 eV (1% of ωB97M-V's).", "of_which_eV": {"zero-point": -0.15, "spin–orbit": -0.2}, "dissociation_energy_of_IrCl(OH)⁺_into_these_in_ωB97M-V_eV": 7.25}, {"dissociative attachment": "e⁻ + IrCl(OH) → IrCl⁻ + OH", "eV": {"ωB97M-V": 2.02, "PBE0-D3(BJ)": 1.96, "r²SCAN-D4": 2.04, "B2GP-PLYP-D3(BJ)": 1.93, "CCSD(T)": 1.87}, "agreement": "They agree on its sign, and span 0.17 eV (8% of ωB97M-V's).", "of_which_eV": {"zero-point": -0.12, "spin–orbit": -0.03}, "dissociation_energy_of_IrCl(OH)⁻_into_these_in_ωB97M-V_eV": 4.48}, {"dissociative attachment": "e⁻ + IrCl(OH) → IrCl + OH⁻", "eV": {"ωB97M-V": 2.07, "PBE0-D3(BJ)": 2.22, "r²SCAN-D4": 2.37, "B2GP-PLYP-D3(BJ)": 2.06, "CCSD(T)": 2.09}, "agreement": "They agree on its sign, and span 0.31 eV (15% of ωB97M-V's).", "of_which_eV": {"zero-point": -0.11, "spin–orbit": -0.2}, "dissociation_energy_of_IrCl(OH)⁻_into_these_in_ωB97M-V_eV": 4.53}, {"ion pair": "e⁻ + IrCl(OH) → IrCl⁺ + OH⁻ + e⁻", "eV": {"ωB97M-V": 11.09, "PBE0-D3(BJ)": 11.19, "r²SCAN-D4": 11.42, "B2GP-PLYP-D3(BJ)": 11.16, "CCSD(T)": 11.12}, "agreement": "They agree on its sign, and span 0.33 eV (3% of ωB97M-V's).", "of_which_eV": {"zero-point": -0.1, "spin–orbit": -0.22}}]}], "notes": ["In ωB97M-V the lowest dissociative ionisation here is e⁻ + IrCl(OH) → Ir(OH)⁺ + Cl + 2 e⁻, at 12.73 eV. It's the lowest in the other methods too.", "In ωB97M-V the lowest dissociative attachment here is e⁻ + IrCl(OH) → Ir(OH) + Cl⁻, at 0.44 eV. It's the lowest in the other methods too."]}, "structures": [{"species": "IrCl(OH)", "spin": "quartet", "⟨S²⟩_in_ωB97M-V": 3.76, "spins_relaxed": ["doublet", "quartet"], "electronic_energies_of_other_low_spins_over_this_one_eV": {"doublet": {"ωB97M-V": 0.34, "PBE0-D3(BJ)": 0.28, "r²SCAN-D4": 0.21, "B2GP-PLYP-D3(BJ)": 0.34, "note": "This is a mixture of spins (⟨S²⟩ is 1.23 in ωB97M-V), so the pure doublet's gap may differ much."}}, "starts_relaxed": {"by the learned potential": 50, "by DFT": 10}, "in_ωB97X-D3(BJ)": {"parts": [{"part": "Ir", "count": 1, "Hirshfeld_charge_e": 0.3, "Hirshfeld_spin": 2.41}, {"part": "Cl", "count": 1, "distances_Å": {"Ir–Cl": 2.193}, "Hirshfeld_charge_e": -0.17, "Hirshfeld_spin": 0.27}, {"part": "OH", "count": 1, "distances_Å": {"Ir–O": 1.876}, "Hirshfeld_charge_e": -0.13, "Hirshfeld_spin": 0.31}], "angles_degrees": {"Cl–Ir–O": [174]}, "zero_point_energy_eV": 0.368, "harmonic_wavenumbers_cm⁻¹": "121 174 415 588 720 3913", "atoms_Å": "Ir 0.000 0.000 0.000; Cl -1.723 1.110 -0.781; O 1.451 -1.078 0.503; H 1.792 -1.847 0.043"}}, {"species": "IrCl(OH)⁺", "spin": "singlet", "⟨S²⟩_in_ωB97M-V": 0.53, "spins_relaxed": ["singlet", "triplet", "quintet"], "electronic_energies_of_other_low_spins_over_this_one_eV": {"triplet": {"ωB97M-V": 0.03, "PBE0-D3(BJ)": 0.02, "r²SCAN-D4": 0.13, "B2GP-PLYP-D3(BJ)": 0.04}, "quintet": {"ωB97M-V": 0.04, "PBE0-D3(BJ)": -0.07, "r²SCAN-D4": 0.08, "B2GP-PLYP-D3(BJ)": 0.05}}, "starts_relaxed": {"by the learned potential": 58, "by DFT": 15}, "in_ωB97X-D3(BJ)": {"parts": [{"part": "Ir", "count": 1, "Hirshfeld_charge_e": 0.62, "Hirshfeld_spin": -0.04}, {"part": "Cl", "count": 1, "distances_Å": {"Ir–Cl": 2.082}, "Hirshfeld_charge_e": 0.2, "Hirshfeld_spin": 0.18}, {"part": "OH", "count": 1, "distances_Å": {"Ir–O": 1.756}, "Hirshfeld_charge_e": 0.18, "Hirshfeld_spin": -0.14}], "angles_degrees": {"Cl–Ir–O": [141]}, "zero_point_energy_eV": 0.388, "harmonic_wavenumbers_cm⁻¹": "92 310 495 813 845 3697", "atoms_Å": "Ir 0.000 0.000 0.000; Cl -2.001 0.540 -0.195; O 0.997 -1.380 0.428; H 0.799 -2.298 0.693"}}, {"species": "IrCl(OH)⁻", "spin": "triplet", "⟨S²⟩_in_ωB97M-V": 2.01, "spins_relaxed": ["singlet", "triplet"], "electronic_energies_of_other_low_spins_over_this_one_eV": {"singlet": {"ωB97M-V": 0.36, "PBE0-D3(BJ)": 0.33, "r²SCAN-D4": 0.34, "B2GP-PLYP-D3(BJ)": 0.37, "note": "This is a mixture of spins (⟨S²⟩ is 0.97 in ωB97M-V), so the pure singlet's gap may differ much. It's probably about twice as large."}}, "starts_relaxed": {"by the learned potential": 40, "by DFT": 10}, "in_ωB97X-D3(BJ)": {"parts": [{"part": "Ir", "count": 1, "Hirshfeld_charge_e": -0.27, "Hirshfeld_spin": 1.73}, {"part": "Cl", "count": 1, "distances_Å": {"Ir–Cl": 2.274}, "Hirshfeld_charge_e": -0.41, "Hirshfeld_spin": 0.13}, {"part": "OH", "count": 1, "distances_Å": {"Ir–O": 1.944}, "Hirshfeld_charge_e": -0.32, "Hirshfeld_spin": 0.14}], "angles_degrees": {"Cl–Ir–O": [178]}, "zero_point_energy_eV": 0.353, "harmonic_wavenumbers_cm⁻¹": "114 127 330 570 729 3832", "atoms_Å": "Ir 0.000 0.000 0.000; Cl -1.846 1.159 -0.646; O 1.604 -0.932 0.583; H 1.567 -1.842 0.269"}}], "notes_on_the_results": {"doubts": ["The triplet of IrCl(OH)⁺ lies too close to its singlet to be sure of its spin.", "The methods disagree on the spin of IrCl(OH)⁺: the quintet is lower in PBE0-D3(BJ), by up to 0.07 eV. The relaxed IrCl(OH)⁺ is taken as the singlet in every method.", "In ωB97M-V, IrCl(OH)⁺ is a mixture of spins (⟨S²⟩ is 0.53, against 0.00 for a pure singlet), and no energy is corrected for that.", "The doublet of Ir(OH)⁻ lies too close to its quartet to be sure of its spin.", "The doublet of IrCl⁻ lies too close to its quartet to be sure of its spin.", "The lowest state of IrCl(OH)⁺ at the neutral's structure differs from the neutral's by more than one electron's orbital, so a spectrum's first strong band may be another's."]}, "run_times": ["search over shapes, conformers and spins, with the learned potential OrbMol-v2, 2 runs (3 to 4 atoms): 12 to 21 s each on 4 vCPUs (AMD EPYC).", "ωB97X-D3(BJ) relaxations of a neutral species, with its vibrations, and its single points in four functionals and with spin–orbit coupling, and its ions at that structure, its Hartree–Fock orbitals and its dipole in small fields, in PySCF, 5 runs (1 to 4 atoms): 20 to 1,009 s each on 4 vCPUs (AMD EPYC, Intel Xeon).", "CCSD(T) in a quadruple-zeta basis, in PySCF, 12 runs (2 to 4 atoms): 86 to 712 s each on 8 vCPUs (AMD EPYC, Intel Xeon).", "search over the ions' shapes, conformers and spins, with the learned potential OrbMol-v2, 2 runs (3 to 4 atoms): 17 to 26 s each on 4 vCPUs (AMD EPYC).", "ωB97X-D3(BJ) relaxations of a cation, with its vibrations, and its single points in four functionals and with spin–orbit coupling, in PySCF, 5 runs (1 to 4 atoms): 14 to 846 s each on 4 vCPUs (AMD EPYC, Intel Xeon).", "ωB97X-D3(BJ) relaxations of an anion, with its vibrations, and its single points in four functionals and with spin–orbit coupling, in PySCF, 5 runs (1 to 4 atoms): 13 to 861 s each on 4 vCPUs (AMD EPYC).", "CCSD(T) in a quadruple-zeta basis, in PySCF, 6 runs (1 to 2 atoms): 6 to 10 s each on 4 vCPUs (AMD EPYC)."]}